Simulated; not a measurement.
{"formula": "Mn2O3F", "space_group": "C2", "property": "magnetic ground state among collinear orders", "method": {"name": "r²SCAN+U (U = 1.7 eV on Mn)", "program": "dft", "known_error": "On oxides and halides with a U in our tests, it told rightly whether a magnet has a net moment or is an antiferromagnet in 158 of 184, missed measured ordered moments by 0.3 μB on average, and gave an order to 10 of 11 that really have none. Its competing phases and elements may have used any of our builds. Put on one zero, their energies agreed within 0.13 meV per atom in nine of ten, but about one magnetic run in fifty ended in another state."}, "notes": ["The moments are spins alone, and a site's is that within a sphere whose radius is about 0.4 of its atom's shortest bond.", "A label such as Mn1 counts that element's sites, in the structure's order.", "The polarisation is averaged over about 0.1 eV."], "caution": "Some of these results are doubtful; see the notes after them.", "structure": {"cell": {"a": 8.579, "b": 6.502, "c": 6.908, "beta": 110.7}, "sites": [["Mn", "2a", 0, 0, 0], ["Mn", "2b", 0, 0.9911, 0.5], ["Mn", "4c", 0.1658, 0.4709, 0.1653], ["Mn", "4c", 0.1675, 0.4506, 0.6658], ["O", "2a", 0, 0.2848, 0], ["O", "4c", 0.0634, 0.4551, 0.3715], ["O", "4c", 0.0997, 0.9765, 0.2958], ["O", "4c", 0.1751, 0.1648, 0.6718], ["O", "4c", 0.2316, 0.98, 0.0415], ["F", "2a", 0, 0.7, 0], ["F", "4c", 0.1553, 0.7556, 0.6548]], "relaxed_in": "r²SCAN+U (U = 1.7 eV on Mn)", "starting_structure": "a calculated one from the Materials Project"}, "values": {"magnetic_order": "ferromagnetic", "kind_of_order_is_decided_in_this_method": false, "net_moment_μB_per_formula_unit": 7.0, "magnetisation_T": 1.36, "site_moments_μB": {"Mn1": 2.75, "Mn2": 3.23, "Mn3": 3.37, "Mn4": 2.79, "O1": -0.05, "O2": -0.04, "O3": -0.05, "O4": -0.07, "O5": -0.03, "F1": 0.06, "F2": 0.04}, "spin_polarisation_at_fermi_level_percent": 100, "whole_band_gap_of_the_insulating_spin_eV": 2.63, "list_of_orders": [{"order": "parallel spins", "energy_meV_per_magnetic_atom": 0}, {"order": "spins opposed in none of the Mn2–Mn3 pairs at 2.98 Å, none of the Mn1–Mn4 pairs at 2.99 Å, none of the Mn1–Mn3 pairs at 3.40 Å, all of the Mn2–Mn4 pairs at 3.44 Å, 3/4 of the Mn3–Mn4 pairs at 3.46 Å, none of the Mn1–Mn3 pairs at 3.74 Å and none of the Mn2–Mn4 pairs at 3.82 Å", "energy_meV_per_magnetic_atom": 10.6}, {"order": "spins opposed in none of the Mn2–Mn3 pairs at 2.98 Å, all of the Mn1–Mn4 pairs at 2.99 Å, all of the Mn1–Mn3 pairs at 3.40 Å, none of the Mn2–Mn4 pairs at 3.44 Å, none of the Mn3–Mn4 pairs at 3.46 Å, all of the Mn1–Mn3 pairs at 3.74 Å and none of the Mn2–Mn4 pairs at 3.82 Å", "energy_meV_per_magnetic_atom": 15.2}, {"order": "spins opposed in none of the Mn2–Mn3 pairs at 2.98 Å, none of the Mn1–Mn4 pairs at 2.99 Å, all of the Mn1–Mn3 pairs at 3.40 Å, half of the Mn2–Mn4 pairs at 3.44 Å, 3/8 of the Mn3–Mn4 pairs at 3.46 Å, none of the Mn1–Mn3 pairs at 3.74 Å and all of the Mn2–Mn4 pairs at 3.82 Å", "energy_meV_per_magnetic_atom": 17.6}]}, "ground_state": {"method": "r²SCAN+U", "program": "dft", "energy_above_hull_meV_per_atom": 42}, "notes_on_the_results": {"notes": ["By their coarse meshes of k-points, the list's energies can be several meV off.", "Another structure of this formula, one from the Materials Project in space group Amm2, lies 8 meV per atom below the crystal.", "The pairs that F bridges at over 140° are Mn–F–Mn at 3.82 Å (141°).", "This is the lowest state found from 18 collinear starts. The list's distances and energies, per Mn, are from rougher runs with fewer k-points, on the structure relaxed from parallel spins. With the two compared states relaxed and with the full k-points, the best other state of short period (spins opposed in none of the Mn2–Mn3 pairs at 2.98 Å, all of Mn1–Mn4 at 2.99 Å, none of Mn1–Mn3 at 3.40 Å, all of Mn2–Mn4 at 3.44 Å, all of Mn3–Mn4 at 3.46 Å, none of Mn1–Mn3 at 3.74 Å and all of Mn2–Mn4 at 3.82 Å) lies 9.5 meV per Mn higher. An order that turns over less often, as with two layers up and two down, or unevenly, as with one spin in four, lies closer to parallel spins, at +8.6 meV per Mn with the full k-points, but isn't counted as the best other state. The gap depends on the magnetic order: on the k-points of the final runs in r²SCAN+U, an order with opposed spins at +9.5 meV per Mn has a gap of about 0.5 eV, where the given order has none. The list leaves out further states, from +17.2 up.", "The electrons with a U may settle in several states, and this is the lowest that a search found in this cell.", "It is a half-metal, with its gap in the minority spin.", "The crystal comes out as a metal with its U, which suits insulators: a U favours moments, and an order of charges or orbitals that would open a gap can be missed."]}}